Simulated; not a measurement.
{"formula": "HfTi3Si4", "space_group": "Pm", "property": "orbital make-up of the electronic states", "method": {"name": "r²SCAN, with Löwdin's projections of the states", "program": "our DFT code", "known_error": "In our tests on 61 crystals, our DFT code and VASP agreed within 0.05 eV on a centre and 1 point on a share nine times in ten, but another choice of orbitals often changes a share by 10 to 60% of itself, and typically moves a centre by 0.1 eV, or by 0.3 for an early metal's d and 0.7 for a metal's p."}, "notes": ["Our DFT code projects the states on free atoms' orbitals, made orthogonal by Löwdin's method, and our own script averages over energy, so counts and shares are approximate.", "A shell's centre is the mean energy of the middle 80% of its filled states, over all its element's atoms, and its marks are the means around their 10% and 90% points. Its count includes its share of the bonds, so a formally empty shell has one too.", "Energies are from the Fermi level, and states are counted down to −17 eV. A shell may have gaps between its marks, so its centre is a mean and needn't be a level. Weight in a distant band can pull a mark far out, and the centre too.", "Densities of states are of both spins, and are converged to about 5%, except beside narrow peaks and in dips. Those at the Fermi level are averaged over about 0.1 eV, so beside a steep edge they take in its tail.", "The rest of the states lies in shells that aren't named, such as most elements' outer s, or in no orbital, as between the atoms. Most metals' empty p shells aren't projected on, so their neighbours' counts and shares take in part of that weight.", "These states are calculated without spin–orbit coupling, which would split Hf 5d."], "structure": {"cell": {"a": 5.059, "b": 3.666, "c": 6.613, "beta": 90.5}, "sites": [["Hf", "1a", 0, 0, 0], ["Ti", "1a", 0.2435, 0, 0.4992], ["Ti", "1b", 0.4972, 0.5, 0.1481], ["Ti", "1b", 0.7435, 0.5, 0.6475], ["Si", "1a", 0.5132, 0, 0.8633], ["Si", "1a", 0.7225, 0, 0.3716], ["Si", "1b", 0.0143, 0.5, 0.2912], ["Si", "1b", 0.2326, 0.5, 0.7697]], "relaxed_in": "r²SCAN", "starting_structure": "a calculated one from the Open Quantum Materials Database"}, "values": {"filled_shells": {"Hf 5d": {"electrons_per_atom": 3.4, "centre_eV": -2.79, "lower_mark_eV": -7.4, "upper_mark_eV": -0.7}, "Ti 3d": {"electrons_per_atom": 3.1, "centre_eV": -1.98, "lower_mark_eV": -5.4, "upper_mark_eV": -0.5}, "Si 3p": {"electrons_per_atom": 3.0, "centre_eV": -4.03, "lower_mark_eV": -8.1, "upper_mark_eV": -1.7}}, "states_at_the_fermi_level_per_eV_per_atom": 0.24, "mean_states_per_eV_per_atom_in_ranges_from_the_fermi_level": {"−1.5 to 0 eV": 0.51, "−0.3 to 0 eV": 0.26, "0 to 0.3 eV": 0.31, "0 to 1.5 eV": 0.63}, "shares_at_the_fermi_level_percent": {"Ti 3d": 70, "Hf 5d": 14, "Si 3p": 10, "the rest": 7}, "states_at_the_fermi_level_per_eV_per_atom_of_its_element": {"Hf 5d": 0.26, "Ti 3d": 0.44, "Si 3p": 0.045}}, "ground_state": {"method": "r²SCAN", "program": "our DFT code", "energy_above_hull_meV_per_atom": 17, "magnetic_order": "none"}, "notes_on_the_results": {"notes": ["Within 1.5 eV of the Fermi level the density of states, per eV and atom and averaged over about 0.1 eV, is highest (1.11) at the upper end of that range. Within 1.5 eV of the Fermi level it is lowest (0.21) at −0.05 eV."]}, "run_times": {"this_property": ["Our DFT code, r²SCAN single point with density of states (8 atoms, 420 k-points, 2,340-point k-mesh for the density of states): 48 s on 16 vCPUs (AMD EPYC)."]}}